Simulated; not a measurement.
{"film": "amorphous In–Ga–Zn oxide (In:Ga:Zn = 3:2:1)", "defect": "one H in an oxygen vacancy", "series": "Single H atoms in oxygen vacancies in amorphous In–Ga–Zn oxide (In:Ga:Zn = 3:2:1), from site to site", "method": "Plane-wave PAW DFT in our DFT code, at the one k-point (¼, ¼, ¼) and at the film's own fixed lattice. r²SCAN found the structures, with the middle of a smooth cutoff at 330 eV in the searches and then at 540 eV. HSE06, DD-PBE0 and HISS are single points at those structures, at 510 eV. DD-PBE0 has 1/ε∞ = 0.267 of exact exchange, by the film's calculated ε∞, and HISS is a double range-separated hybrid. An even number of electrons was relaxed without spin, and then tested for a lower magnetic state in r²SCAN, but in the hybrids only at saddles with a narrow gap. \"HSE06, relaxed\" is no single point, but has each structure converged again in HSE06. At each charge DFT relaxed starting structures about the site, and for a full shell that stayed there a learned potential proposed more. The lowest form at the site was taken, which needn't be the lowest in the cell. Where hops were searched, it then settled, step by step, into any lower minimum that it reaches with its electrons kept, either over less than 0.2 eV or, if that minimum is no hop away, by a way no higher than its lowest hop. Values are for the settled form unless they say otherwise. Only forms with the H on metal were searched, and a hydroxyl beside trapped electrons may lie lower. Further electrons count as the defect's if a metal within 4.2 Å of the H has a good share of them, so their trap may be a new bond beside it. Some starts at −1 moved metals or an O by 1 to 3 Å to make room for one, and how fast such a form arises is unknown. The learned potential followed up only the first round of those starts, and only where that gave a new or lower form. A formation energy has the Fermi level at the conduction edge, counts O from ½O₂ and H from ½H₂ at rest, and has Kumagai and Oba's correction for a charge's images. A level (q/q′) is the Fermi level at which those charges tie. Levels are counted from the same method's conduction edge in the perfect cell, with its atoms at rest, so a negative one is in the gap and a positive one in the band. That edge is at Γ, from a 2×2×2 mesh. Electrons that spread over more than a quarter of the atoms are the band's, and give no value. Atoms' shares and charges, lengths and harmonic wavenumbers are r²SCAN's. A free energy adds the ideal gas and three modes for each atom that comes or goes, and no other change in the film's vibrations or edges. To see whether the glass itself had relaxed, each full shell's form was undone, with any missing O put back in the best of up to 25 holes. A form one hop away wasn't, and may include such a gain. It's the end of one of the lowest few hops, and others may end lower. In, Ga and Zn count as bonded to O within 2.65, 2.35 and 2.5 Å, and to H within 2.45, 2.2 and 2.25. A bond to O is broken or made if it passes that by 0.15 Å on both sides. Coordinates are in Å from the O, the vacant site, the H or the middle of two H.", "film's_making": "The film is modelled by 8 cubic, periodic and stoichiometric cells of 174 atoms, with no surface and no hydrogen of their own. A learned potential cooled each from a melt, at 10 K/ps from 1,900 to 700 K, at no pressure. r²SCAN relaxed the cells to zero pressure, though a cube keeps a shear stress of about 1 GPa, and aged them: it put a vacancy (neutral, and +2) or a proton at each O, or a hydride beside each metal atom, relaxed, undid that and relaxed again, and kept any form that was over 0.04 eV lower with no O–O or metal–metal bond. A wider search can still find lower ones. A sputtered or ALD film isn't made so, and its structure may differ.", "known_errors": "At 34 sites r²SCAN's search was repeated with twice the effort and another seed. Of their 60 forms, 49 kept their energy within 0.05 eV. Seven came out lower, by up to 0.4 eV (about 30% of r²SCAN's gap), and four higher, by up to 0.75. Forms in five compositions were relaxed again in cells eight times as large, in r²SCAN at the lower cutoff and with no new search. Some bare vacancies then gave their electrons to the band, and fell by 0.4 to 1.5 eV (30% of r²SCAN's gap or more), so the small cell can hold forms that a film wouldn't. They were all three neutral ones whose filled level lay within 0.3 eV of the conduction edge, three of 13 from there to 0.7, and seven of nine at +1 within 0.6, but none of 13 deeper forms. With electrons kept at the defect, 39 levels moved by 0.05 eV (root mean square; 4% of that gap), and 81 formation energies by 0.06, but 20 others, in which more than five atoms move over 0.5 Å, by 0.18 (15%). At the same structures, 16 r²SCAN levels differed in VASP by 0.04 eV, and 40 formation energies by 0.07 (root mean squares; 3 and 5% of the gap). From each method's conduction edge, 29 levels lay on average 0.57 eV higher in r²SCAN than in the RPA with G₀W₀'s edge, and 0.40 higher in HSE06 (19 and 14% of G₀W₀'s gap). DD-PBE0's and HISS's differed from the RPA's by 2 and 5% of it (root mean squares), though their gaps are 17% wider. Those tests were made before starts that rearrange the film were added at −1. With about twice the starts, that form's energy then stayed within 0.05 eV at 11 of 16 sites, fell at two, by up to 0.7 eV (about half of r²SCAN's gap), and rose at three, by up to 0.5. In cells eight times as large, 20 forms with two electrons trapped beside one H were relaxed again too. Five of the nine whose filled level lay over r²SCAN's conduction edge or within 0.3 eV of it gave them to the band, but none of 11 deeper ones. With their electrons kept, their levels moved by 0.05 eV (root mean square; 3% of r²SCAN's gap). ", "lab_check": "We found no measured thermodynamic level or formation energy of this defect in an amorphous film, so those and their trends with composition are unchecked. In crystalline ZnO, r²SCAN makes H on an O site a shallow donor, as is observed. Five of hydrogen's harmonic wavenumbers in crystalline ZnO and In₂O₃ were 5.3% from measured ones in r²SCAN (root mean square, with the stretches' anharmonicity taken out), which just misses our bar of 5%. This defect's two were 8% low and 5% high. HSE06's gap of amorphous InGaZnO₄ is 21% under measured ones, and DD-PBE0's and HISS's are 8 to 9% over.", "cell": {"atoms": "In36 Ga24 Zn12 O102", "side_Å": 13.07, "film's_density_g/cm³": 6.15}, "site": "cell 7, site 80 (In2Ga2), an O that was chosen at random, apart from its cell's others", "that_O_in_the_perfect_film": {"its_metals_(and_how_many_O_each_has)": "Ga at 1.88 Å (4 O), Ga at 1.89 Å (4 O), In at 2.25 Å (6 O), In at 2.29 Å (6 O)", "Bader_charge_e": -1.33, "electron's_potential_energy_over_the_mean_at_O_eV": -0.44, "atoms_within_3.5_Å_xyz": "O 0.00 0.00 0.00; Ga 0.39 1.65 0.81; Ga 1.09 -1.19 0.98; In -2.22 -0.33 -0.12; In 0.61 -0.90 -2.02; O 1.29 -2.33 -0.53; O -0.10 -1.75 2.19; O 1.72 2.29 -0.36; O -1.62 -0.91 -2.21; O -0.82 2.77 -0.04; O 0.06 0.99 -2.74; O 0.70 1.24 2.56; O 2.85 -0.69 1.04; O -2.48 0.26 1.87; O -2.15 -2.44 -0.06; O 2.73 -0.26 -1.78"}, "cell's_gap_eV": {"r²SCAN": 1.29, "HSE06": 2.39, "DD-PBE0": 3.25, "HISS": 3.32, "HSE06, relaxed": 2.43}, "calculated_static_permittivity_in_the_correction": 14.0, "charges": [{"charge": "+1", "starting_structures": "28", "hydrogen_is": "H on metal", "hydrogen": [{"nearest_O_Å": 2.597, "its_metals": "Ga at 1.64 Å (3 O), Ga at 1.73 Å (3 O)", "Bader_charge_e": -0.44}], "from_the_chosen_site_Å": 0.53, "film's_change": {"furthest_move": "Ga by 1.64 Å", "move_over_0.5_Å": "2 Ga, 6 In and 6 O", "bonds_broken": "7 In–O, 4 Ga–O and 1 Zn–O", "bonds_made": "6 In–O, 5 Ga–O and 2 Zn–O"}, "atoms_within_3.5_Å_xyz": "H 0.00 0.00 0.00; Ga -0.43 -1.59 0.02; Ga 1.43 0.64 0.74; O 1.77 1.77 -0.69; O 1.04 -2.35 -0.89; O -0.36 -2.03 1.80; O -0.09 0.28 -2.72; O 0.95 0.79 2.47; O -1.22 2.46 -0.94; O -2.07 -2.02 -0.64; O 2.83 -0.56 0.87; O -2.73 0.01 1.68; In 0.41 2.47 -2.29; In 1.21 -1.31 -2.89", "H's_wavenumbers_cm⁻¹": [1730, 1061, 685], "formation_energy_eV": {"r²SCAN": 2.84, "HSE06": 2.91, "DD-PBE0": 3.31, "HISS": 3.64, "HSE06, relaxed": 2.92}, "of_which_the_images'_correction_in_r²SCAN_eV": 0.15, "a_lower_form_one_hop_away": {"hop": "from H on metal to a hydroxyl", "barrier_in_r²SCAN_eV": 0.97, "formation_energy_eV": {"r²SCAN": 2.34, "HSE06": 2.38, "DD-PBE0": 2.78, "HISS": 3.18, "HSE06, relaxed": 2.42}}, "to_add_for_a_free_energy_eV": {"note": "Those two gases can't be in equilibrium together. In H₂, water sets a far lower potential for O, which wasn't calculated."}}, {"charge": "0", "starting_structures": "5, of which 5 gave electrons to the conduction band", "no_form": "r²SCAN found none here, and the hybrids weren't tried."}, {"charge": "−1", "starting_structures": "74, of which 51 gave electrons to the conduction band, 2 trapped their charge elsewhere in the film and 2 went to another place or bonding", "hydrogen_is": "H on metal", "hydrogen": [{"nearest_O_Å": 2.07, "its_metals": "In at 1.69 Å (4 O)", "Bader_charge_e": -0.33}], "trapped_electrons": {"of_the_highest_filled_level": "Ga with 3 O has 18% (and gains 0.60 e), Ga with 3 O has 18% (and gains 0.57 e)", "closest_of_those_metals": "Ga–Ga at 2.38 Å, against 2.93 in the perfect film"}, "from_the_chosen_site_Å": 1.94, "film's_change": {"furthest_move": "O by 1.45 Å", "move_over_0.5_Å": "2 O and 3 In", "bonds_broken": "4 In–O, 1 Ga–O and 1 Zn–O", "bonds_made": "5 In–O, 2 Ga–O and 3 Zn–O"}, "atoms_within_3.5_Å_xyz": "H 0.00 0.00 0.00; In -1.02 -0.43 1.28; O 1.51 0.63 -1.27; Ga 0.02 0.31 -2.29; O -2.17 1.57 0.41; O -0.49 -1.45 -2.25; O -1.62 1.21 -1.96; O -0.69 -2.54 1.06; O 0.68 2.60 1.29; O -2.81 -1.21 -0.03; In 2.64 -1.09 -1.22; Ga 1.92 1.39 2.05; Ga -3.05 0.37 -0.94; In -1.52 -2.80 -0.94; Ga -1.48 2.91 -0.75; Ga 2.50 -0.91 2.10; O -1.04 0.23 3.22; In 1.83 2.78 -0.70", "H's_wavenumbers_cm⁻¹": [1963, 564, 462], "trapped_electrons'_Kohn–Sham_level_eV": {"r²SCAN": -0.37, "HSE06": -0.99, "DD-PBE0": -1.79, "HISS": -1.6, "HSE06, relaxed": -1.1}, "formation_energy_eV": {"r²SCAN": 5.25, "HSE06": 4.93, "DD-PBE0": 4.6, "HISS": 5.05, "HSE06, relaxed": 4.86}, "of_which_the_images'_correction_in_r²SCAN_eV": 0.04, "to_add_for_a_free_energy_eV": {"for its H, against 0.05 bar of H₂": {"100 °C": 0.29}, "note": "Those two gases can't be in equilibrium together. In H₂, water sets a far lower potential for O, which wasn't calculated."}}], "level_(+1/−1)_from_the_conduction_edge_eV": {"r²SCAN": 1.21, "HSE06": 1.01, "DD-PBE0": 0.64, "HISS": 0.7, "HSE06, relaxed": 0.97}, "that_level_with_the_lower_forms_one_hop_away_eV": {"r²SCAN": 1.45, "HSE06": 1.27, "DD-PBE0": 0.91, "HISS": 0.94, "HSE06, relaxed": 1.22}, "stable_charge_at_the_conduction_edge,_before_any_hop": {"r²SCAN": "+1", "HSE06": "+1", "DD-PBE0": "+1", "HISS": "+1", "HSE06, relaxed": "+1"}, "those_methods_agree_on_it": true, "formation_energy_of_this_site's_vacancy_with_no_H,_before_any_settling_elsewhere,_by_charge_eV": {"+2": {"r²SCAN": 4.0, "HSE06": 4.21, "DD-PBE0": 5.0, "HISS": 5.49, "HSE06, relaxed": 4.24}, "0": {"r²SCAN": 3.92, "HSE06": 3.8, "DD-PBE0": 3.85, "HISS": 4.29, "HSE06, relaxed": 3.77}}, "energy_of_filling_it_from_H₂,_for_each_H,_with_electrons_at_the_conduction_edge_eV": {"from charge 0 to +1": {"r²SCAN": -1.09, "HSE06": -0.89, "DD-PBE0": -0.54, "HISS": -0.65, "HSE06, relaxed": -0.85}, "from charge +2 to +1": {"r²SCAN": -1.17, "HSE06": -1.29, "DD-PBE0": -1.69, "HISS": -1.86, "HSE06, relaxed": -1.32}}, "repeats": [{"method": "Exact exchange with RPA correlation in our DFT code, on r²SCAN's orbitals, with a screening cutoff of 200 eV and at the same k-point and structures. The program warns of so coarse a mesh, but in one InGaZnO₄ cell a 2×2×2 one moved a level and two barriers by under 0.01 eV (about 1% of a barrier). The gap and the edge are G₀W₀'s, on r²SCAN, with a 2×2×2 mesh and a screening cutoff of 100 eV, and the images' correction is r²SCAN's.", "cell's_gap_eV": 2.75, "level_(+1/−1)_from_the_conduction_edge_eV": 0.68}], "notes": ["At charge +1, the film doesn't go back once the defect is undone, but in r²SCAN stays 0.12 eV over where it began.", "At charge −1, a start whose charge was trapped further off, and so doesn't count as this defect's, lay 0.5 eV lower in the search.", "At charge −1, a start in which the vacancy or its H went to another place or bonding lay 0.3 eV lower in the search.", "At charge −1, the film doesn't go back once the defect is undone, but in r²SCAN stays 0.35 eV over where it began."], "note_on_the_runs": "A run of rough relaxations has up to four, with the time of all and the steps of the longest.", "run_times": ["rough r²SCAN relaxations of a search, in our DFT code, 72 runs (174 atoms): 78 to 3,577 s each on 4 vCPUs (AMD EPYC, AMD EPYC 9755, Intel Xeon).", "relaxations with a learned potential, and not DFT, 2 runs (174 atoms): 4 to 8 s each on one shared H100.", "r²SCAN relaxation and single point, in our DFT code, 4 runs (174 atoms): 194 to 399 s each on 8 vCPUs (AMD EPYC, Intel Xeon).", "single points in HSE06, DD-PBE0, HISS, with the search for lower states, in our DFT code, 2 runs (174 atoms): 40 s each on one H100.", "HSE06 relaxation and single point, in our DFT code, 2 runs (174 atoms): 24 to 26 s each on one H100.", "r²SCAN force constants by finite differences, in our DFT code, 3 runs (174 atoms): 227 to 355 s each on 8 vCPUs (AMD EPYC, AMD EPYC 9755).", "the molecule O₂ in each method, in our DFT code (2 atoms): 291 s on 8 vCPUs (AMD EPYC).", "the molecule H₂ in each method, in our DFT code (2 atoms): 179 s on 8 vCPUs (AMD EPYC).", "single point with r²SCAN, then GW, in our DFT code (174 atoms): 49 s on one H100.", "single point with r²SCAN, then the RPA, in our DFT code, 2 runs (174 atoms): 105 to 106 s each on one H100.", "rough r²SCAN relaxations of a search, in our DFT code (174 atoms): 15 s on one H200.", "r²SCAN relaxation and single point, in our DFT code (174 atoms): 17 s on one H200.", "single points in HSE06, DD-PBE0, HISS, with the search for lower states, in our DFT code (174 atoms): 40 s on one H200.", "HSE06 relaxation and single point, in our DFT code (174 atoms): 29 s on one H200.", "single points in r²SCAN, HSE06, DD-PBE0, HISS, with the search for lower states, in our DFT code (174 atoms): 172 s on one H200.", "single points in HSE06, with the search for lower states, in our DFT code (174 atoms): 41 s on one H200."]}